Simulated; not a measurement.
{"formula": "C4H10N2O2", "space_group": "Pnma", "property": "relaxed structure and formation energy", "method": {"name": "r²SCAN+rVV10", "program": "dft", "known_error": "On molecular and organic crystals with hydrogen in our tests, none with a Hubbard U, it put 14 formation energies 0.1 eV per atom below their measured enthalpies, and made volumes 5% too small, on average. Its competing phases and elements may have used any of our builds. Put on one zero, their energies agreed within 0.13 meV per atom in nine of ten, but about one magnetic run in fifty ended in another state."}, "notes": ["The hull is built from a list of measured and predicted phases of these elements, in the same method. Most of those were relaxed by a learned potential and then loosely by DFT, which in a few left the potential's cell as it was.", "The formation energy leaves out zero-point energy, which matters with so much hydrogen, and in our tests those of compounds rich in N–H bonds lay 0.06 to 0.19 eV per atom below their measured enthalpies.", "The cohesive energy is relative to free atoms, and not to free molecules.", "An organic compound can lie far above the hull and still keep, since its bonds change only over high barriers.", "The groups are judged by their atoms' distances, and leave out bonds to metals.", "A label such as C1 counts that element's sites, in the structure's order.", "The formation energy is relative to graphite, H₂ molecules, O₂ molecules and N₂ molecules.", "In a crystal of molecules, the gap in r²SCAN+rVV10 was typically 35 to 45% narrower than by G₀W₀ in our tests."], "caution": "Some of these results are doubtful; see the notes after them.", "structure": {"cell": {"a": 9.115, "b": 9.252, "c": 7.848}, "sites": [["C", "4c", 0.0529, 0.25, 0.1078], ["C", "4c", 0.1367, 0.25, 0.274], ["C", "4c", 0.3165, 0.25, 0.745], ["C", "4c", 0.3924, 0.25, 0.9131], ["H", "4c", 0.4357, 0.25, 0.362], ["H", "4c", 0.5106, 0.25, 0.8906], ["H", "8d", 0.0753, 0.1531, 0.033], ["H", "8d", 0.1335, 0.6532, 0.4861], ["H", "8d", 0.1895, 0.5302, 0.2315], ["H", "8d", 0.2582, 0.6257, 0.0498], ["O", "8d", 0.1677, 0.1299, 0.3413], ["N", "8d", 0.2143, 0.6261, 0.1711]], "relaxed_in": "r²SCAN+rVV10", "before_relaxation": {"source": "a measured one from the Crystallography Open Database", "space_group": "Pnma", "cell": {"a": 10.051, "b": 9.213, "c": 7.795}, "sites": [["C", "4c", 0.0437, 0.25, 0.1224], ["C", "4c", 0.1295, 0.25, 0.2812], ["C", "4c", 0.3173, 0.25, 0.7392], ["C", "4c", 0.3897, 0.25, 0.9066], ["H", "4c", 0.464, 0.25, 0.347], ["H", "4c", 0.464, 0.25, 0.889], ["H", "8d", 0.075, 0.172, 0.039], ["H", "8d", 0.122, 0.669, 0.474], ["H", "8d", 0.1964, 0.545, 0.218], ["H", "8d", 0.2478, 0.6248, 0.057], ["O", "8d", 0.1614, 0.1309, 0.3438], ["N", "8d", 0.2135, 0.6272, 0.1676]]}}, "values": {"formation_energy_eV_per_atom": -0.456, "energy_above_hull_meV_per_atom": 68, "cohesive_energy_eV_per_atom": 4.32, "band_gap_eV": 4.81, "gap_is_direct": true, "least_direct_gap_eV": 4.81, "density_g_per_cm3": 1.19, "volume_Å3_per_atom": 9.19, "magnetic_order": "none", "covalent_groups_of_non_metals_per_formula_unit": {"C2H3O2": 1, "C2H7N2": 1}, "dimensions_of_bonding": 0, "is_polar": false, "nearest_neighbours_Å": {"H–N": 1.03, "C–H": 1.09, "C–O": 1.26, "C–N": 1.32}, "neighbours": {"C1 and C4": "3 H at 1.09 Å and 1 C at 1.49 to 1.51 Å", "C2": "2 O at 1.26 Å (123° apart) and 1 C at 1.51 Å", "C3": "2 N at 1.32 Å (121° apart) and 1 C at 1.49 Å", "H1, H2, H3 and H4": "1 C at 1.09 Å", "H5": "1 N at 1.03 Å, facing 1 O at 1.72 Å (N–H···O 174°)", "H6": "1 N at 1.03 Å, facing 1 O at 1.77 Å (N–H···O 179°)", "O": "1 C at 1.26 Å", "N": "2 H at 1.03 Å (120° apart) and 1 C at 1.32 Å"}, "lowest_mixture_of_other_formulas": [{"formula": "NH3·H2O", "space_group": "Pbca", "share_of_atoms": 0.778, "formation_energy_eV_per_atom": -0.675}, {"formula": "C", "share_of_atoms": 0.222}], "energy_above_that_mixture_meV_per_atom": 68}, "measured": ["The calculation began from the structure of COD 7050249 (Ferretti et al., New Journal of Chemistry, 2004, doi:10.1039/b314143h).", "Measured: volume 10.03 Å³/atom (293 K, diffraction)."], "notes_on_the_results": {"notes": ["DFT reaches this structure both by itself and after a learned potential has taken the relaxation's first steps. No distortion of lower symmetry was looked for, except any that an order of spins or orbitals brings, so the crystal may be unstable against one.", "Its volume ends 8% smaller and its cell's a ends 9% shorter than in the measured structure from which it began. The calculation leaves out thermal and zero-point expansion.", "The strongest bonds, judged by their lengths, form separate C₂H₇N₂ and C₂H₃O₂ groups, and the shortest contact between those is H–O at 1.72 Å. Between atoms other than H it is O–N at 2.75 Å.", "Another structure of this formula, a measured one (COD 9007523) in space group R3c, made of separate C₂H₅ON molecules, lies 7 meV per atom below the crystal. That structure has a formation energy of −0.464 eV per atom and 8.7 Å³ per atom, and is listed with 54 atoms in its primitive cell. On its own mesh of k-points, that structure's gap is 5.3 eV in r²SCAN+rVV10.", "The relaxed crystal is itself among the listed phases, and the Materials Project or the COD lists a sample in its space group.", "No moments survive from a start with parallel spins.", "The band gap is direct, at Γ."]}, "run_times": {"relaxation_and_ground_state": ["The learned potential PET-MAD, first guess at the structure, which DFT may not use (72 atoms): 35 s on 4 vCPUs (AMD EPYC).", "r²SCAN+rVV10 single point, 2 runs (72 atoms, 3×3×3 k-mesh, spin-polarised): 15 to 33 s each on 16 vCPUs (Intel Xeon).", "r²SCAN+rVV10 relaxation, 5 runs (72 atoms): from 18 s (54 k-points, 2 steps) to 38 s (3×3×3 k-mesh, 8 steps) on 16 vCPUs (Intel Xeon), summing to 2.2 min.", "r²SCAN+rVV10 single point with band energies, 2 runs (72 atoms, 3×3×3 k-mesh): 11 s (bands at 4 k-points) and 22 s (bands at 42 k-points) on 16 vCPUs (Intel Xeon).", "Together these used 59 vCPU-minutes."]}}